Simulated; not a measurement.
{"formula": "Nb3Sn", "space_group": "Pm-3n", "property": "the elastic constants, and the bulk, shear and Young's moduli, in HSE06+D3", "method": {"name": "small strains in HSE06, starting from the crystal as relaxed in HSE06+D3", "program": "dft", "run_in": "HSE06+D3", "in_general": "The crystal is relaxed in HSE06, with D3 dispersion if its ground state is in HSE06+D3 or has layers, chains or molecules, and strained slightly along each independent direction, in its magnetic order. Each cell's atoms are relaxed on a coarse k-mesh, and r²SCAN's change of stress on a fine one corrects for that, except in magnetic, correlated or nearly gapless insulators. The moduli are Hill's means at 0 K. The DFT code relaxes the crystal and each strained cell's atoms, and gives the stresses. Our own scripts combine them and fit the constants."}, "caution": "Some of these results are doubtful; see the notes after them.", "values": {"bulk_modulus_in_HSE06+D3_in_GPa": null, "shear_modulus_in_HSE06+D3_in_GPa": null, "Young's_modulus_in_HSE06+D3_in_GPa": null}, "structure": {"cell": {"a": 5.197}, "sites": [["Nb", "6c", 0.25, 0, 0.5], ["Sn", "2a", 0, 0, 0]], "relaxed_in": "HSE06+D3", "starting_structure": "a measured one from the Crystallography Open Database"}, "notes_on_the_results": {"notes": ["There are no reliable elastic constants in HSE06+D3. A strained cell lies 2.7 meV per atom lower than it would if its stress were linear in the strain, so the stresses give no reliable elastic constants. That can happen where a strain lets an open shell's orbitals or spins settle into another state, or where the crystal is near an instability.", "A linear fit to the stresses all the same gives, in GPa, C₁₁ = 259, C₁₂ = 166, C₄₄ = 48.2 (atoms relaxed under strains of about 2%). Hill's mean of those gives a bulk modulus of 197 GPa and a shear modulus of 47.6 GPa. These numbers may be far off, and don't count as results."]}, "run_times": {"this_calculation": ["r²SCAN+rVV10 relaxation in a fixed cell for the elastic constants, 5 runs (8 atoms, 13×13×13 k-mesh, spin-polarised): from 27 s (1 step) to 5.0 min (7 steps) on 16 vCPUs, summing to 16 min.", "HSE06+D3 relaxation in a fixed cell for the elastic constants, 5 runs (8 atoms, 54 k-points, spin-polarised): from 77 s (1 step) to 3.0 min (4 steps) on 16 vCPUs (AMD EPYC), summing to 11 min.", "r²SCAN+rVV10 single point for the elastic constants, 6 runs (8 atoms): from 9 s (54 k-points) to 17 s (54 k-points, spin-polarised) on 4 vCPUs (Intel Xeon), summing to 72 s.", "r²SCAN+rVV10 single point for the elastic constants, 3 runs (8 atoms, 13×13×13 k-mesh): from 13 s (spin-polarised) to 20 s on 16 vCPUs, summing to 47 s.", "HSE06+D3 single point for the elastic constants, 2 runs (8 atoms, 5×5×5 k-mesh): 32 to 69 s each on 16 vCPUs.", "Together these used 8.0 vCPU-hours."]}}